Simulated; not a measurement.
{"formula": "Rh2Zn11", "space_group": "I-43m", "property": "pair of antisites", "of": {"defect": "Rh and Zn on each other's sites", "charge": 0}, "method": {"name": "r²SCAN supercell, relaxed in a fixed cell", "program": "dft", "known_error": "It wasn't checked against measurement; in our tests larger cells changed it by up to 0.52 eV, and may change it by more where the two atoms aren't neighbours or leave their sites."}, "notes": ["Two nearby atoms of unlike elements, from among Rh and Zn, were exchanged in a supercell of 104 atoms that repeats every 12.7 Å, and all atoms were relaxed in the fixed cell.", "An element's sites are numbered in the order in which the structure lists them."], "structure": {"cell": {"a": 8.987}, "sites": [["Rh", "8c", 0.1725, 0.1725, 0.1725], ["Zn", "8c", 0.3934, 0.3934, 0.3934], ["Zn", "12e", 0.3557, 0, 0], ["Zn", "24g", 0.1906, 0.1906, 0.4583]], "relaxed_in": "r²SCAN", "starting_structure": "a calculated one from the Materials Project"}, "values": {"energy_to_exchange_two_nearby_atoms_eV": 0.24}, "ground_state": {"method": "r²SCAN", "program": "dft", "energy_above_hull_meV_per_atom": 0, "magnetic_order": "none"}, "notes_on_the_results": {"notes": ["The cheapest pair is Rh–Zn2 (2.74 Å), whose exchange takes 0.24 eV.", "The mean distance to the atoms that were nearest to each site goes from 2.64 to 2.67 Å with Zn on Rh's site (11 Zn and 1 Rh, which end at 2.58 to 2.83 Å) and from 2.71 to 2.69 Å with Rh on Zn2's site (10 Zn and 1 Rh, which end at 2.53 to 2.90 Å).", "The final run's finer k-points raised the swap's energy by 0.12 eV, which is included. A learned potential (PET-OMat) gave DFT its first guesses, and found no other low minimum by pushing the atoms around this pair, leaving aside any in which it goes back. Also relaxed: Rh–Zn3 (2.58 Å), 0.64 eV higher; Rh–Zn3 (2.59 Å), 0.66 eV higher; Rh–Zn1 (2.64 Å), 0.89 eV higher. That comparison is only on the relaxation's coarser k-points."]}, "run_times": {"this_property": ["The learned potential PET-OMat, relaxations of a supercell with an antisite pair (104 atoms, 4 defect positions): 25 s on 16 vCPUs (AMD EPYC).", "r²SCAN relaxation in a fixed cell, 5 runs (104 atoms, 16 k-points, 4 steps): 97 s to 2.8 min each on 16 vCPUs (Intel Xeon), summing to 11 min.", "r²SCAN single point, 10 runs: from 47 s (26 atoms, 500 k-points) to 11 min (104 atoms, 5×5×5 k-mesh) on 16 vCPUs (Intel Xeon), summing to 37 min.", "r²SCAN single point (26 atoms, 4×4×4 k-mesh): 20 s on 4 vCPUs (Intel Xeon).", "Together these used 13 vCPU-hours.", "Its runs, timed or not, include those on the perfect crystal."]}}